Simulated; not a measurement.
{"material": "amorphous SiO₂/largely crystalline HfO₂ with an oxide layer of Hg, at 3.6×10¹⁴ cations/cm²", "family": "thinner and thicker dipole layers between amorphous silica and largely crystalline hafnia", "design": {"dopant": "Hg", "codopant": null, "share": 50, "cations": 4}, "added_cations_1e14_per_cm2": {"Hg": 3.63}, "method": "Learned potentials made this structure. NEP89 quenched the two films, and PET-MAD relaxed them, and then, with every mass set to 25 u, melted the middle of the stack at 5000 K, held it at 3200 K for 4.5 ps, cooled it to 1400 K in 9 ps and then to 100 K, and relaxed it. r²SCAN at 500 eV (PAW, Γ point, dipole correction) then relaxed it for up to 12 steps, towards 0.12 eV/Å. Atoms tagged 0 stayed where the potentials put them, and those tagged 2 moved as one body. The undoped stacks' and crystalline oxides' values were calculated beforehand in the DFT code, with the same PAW files. A threshold shift is the vacuum step of a blank, which is the same stack with a layer of HfO₂, less this stack's. The blank's layer has as many cations as this one. What HSE06 adds to the blank is taken from a blank with eight. No cell was tested for whether bonds still join the silica to the hafnia.", "check_against_measurements": "At this dose the method failed its check. With La, Al and Y, mean shifts from the blank were 0.165 V off, where predicting no shift gives 0.166, though the three came out in the measured order. From the stack with no layer, which wasn't the check's zero, they were 0.05 V off. The measured values were interpolated or scaled from other doses, and the other elements and quantities are unchecked at this one. No measured shift was compared for Hg.", "limits": "There is no silicon channel, gate metal or fixed charge, and the layer was put at the interface by hand. The potentials have no explicit long-range electrostatics. PET-MAD's energies favour large dipoles more than r²SCAN's do, so it probably exaggerates differences between layers. The slab's free faces can set its gap. The melt's height is fixed by an assumed volume for each oxide, which the added thickness mostly repeats.", "note": "This is one small glass. Its step scatters from glass to glass by 0.6 to 1.2 V, depending on the layer, so only the mean of many is a prediction. A state's shares are as the DFT code divides it among the atoms, and another division would give other shares.", "zero_of_the_shifts": "The blank only adds HfO₂ to HfO₂, which should shift nothing, yet its vacuum step lies 0.21 ± 0.05 V from that of the stack with no layer, for an unknown cause. So the zero of these shifts is unsure by about that much, and those from the blank were mostly more negative than the measured ones.", "threshold_shift_of_all_cells_V": {"mean": -0.625, "standard_error": 0.087, "cells": 96, "mean_from_the_stack_with_no_layer": -0.365}, "r2SCAN": {"vacuum_step_hafnia_less_silica_eV": -1.391, "slab_gap_eV": 2.414, "highest_filled_state_shares": {"O": 0.94, "Si": 0.02, "Hf": 0.03, "Hg": 0.01}, "lowest_empty_state_shares": {"O": 0.48, "Si": 0.02, "Hf": 0.07, "Hg": 0.43}, "threshold_shift_V": 0.119, "largest_force_left_eV_per_angstrom": 0.493, "dopants": {"Hg": {"effective_coordination_number": 2.52, "oxygen_bond_angstrom": 2.114, "share_of_its_oxygens_on_Si": 0.3, "share_of_its_oxygens_on_Hf": 0.7}}, "Si_O_Si_bridges": 44, "oxygens_on_one_Si": 8, "O_O_bonds": 0}, "structure_from_the_learned_potentials": {"cell_angstrom": [10.5, 10.5, 28.0], "elements": "O Si O O O Si Si Si Si O O Si O O O O Si O O O O O O Si O Si O O O O O Si O O O O Si O O Si O O Si O Si Si O O O Si Si Si Si O Si Si O Si O O O Si Si O O O O O O O O O O Hf O O O Hf Hf Hf O O O Hf O O O O Hf Hf Hf Hf O Hf Hf O O O O O Hf Hf O O O Hf Hf Hf O O O O O O O Hf O O O O O O O Hf O O Hf Hf Hf O O Hf O O O O Hf O O O O O O Hf Hg O Hg O Hg O Hg O", "tags": "10011101111111000001100011010111011110101011100001010001110100000111000122221112212121111111212211222121222122221112111221121212211122112211221211111111", "positions_angstrom": [[4.022, 0.476, 14.851], [4.524, 10.298, 5.952], [1.972, 4.996, 6.498], [3.127, 10.314, 9.99], [2.201, 5.71, 10.804], [4.282, 3.684, 12.569], [3.104, 3.962, 7.069], [10.289, 9.892, 12.714], [5.382, 7.769, 10.848], [1.509, 1.327, 14.279], [9.246, 8.857, 11.95], [2.308, 9.826, 11.332], [3.528, 2.332, 12.938], [7.206, 4.606, 10.856], [4.598, 0.019, 7.59], [3.506, 0.895, 5.289], [0.924, 6.164, 6.964], [7.426, 4.479, 6.346], [9.435, 8.549, 8.662], [2.02, 8.229, 11.268], [6.964, 7.6, 11.266], [1.912, 10.171, 6.894], [0.801, 6.593, 8.533], [9.848, 1.529, 6.297], [0.83, 10.487, 11.578], [7.655, 8.753, 12.204], [3.828, 8.836, 5.728], [6.336, 1.956, 10.406], [4.62, 3.964, 6.402], [3.697, 4.815, 13.534], [4.711, 6.399, 10.184], [9.744, 7.06, 9.257], [3.237, 8.404, 8.247], [5.896, 3.442, 12.725], [7.174, 8.694, 13.726], [0.895, 6.575, 13.096], [2.996, 1.058, 13.774], [7.57, 10.186, 7.546], [8.184, 2.211, 11.812], [2.565, 8.672, 6.773], [6.948, 10.181, 11.678], [9.697, 3.078, 6.703], [6.867, 3.144, 11.474], [4.717, 8.305, 12.206], [1.235, 6.82, 11.507], [2.15, 1.126, 6.172], [9.974, 0.565, 7.61], [9.91, 5.659, 6.58], [6.497, 2.114, 6.933], [3.562, 5.194, 10.06], [7.138, 0.727, 6.362], [7.571, 0.958, 10.9], [8.919, 4.444, 7.051], [8.658, 4.427, 8.67], [4.135, 9.626, 8.875], [7.368, 5.078, 9.334], [5.347, 8.912, 9.659], [0.597, 7.558, 14.426], [6.092, 4.233, 8.548], [3.181, 10.326, 12.641], [2.488, 2.455, 7.068], [8.942, 10.105, 8.428], [6.124, 3.7, 7.004], [1.508, 7.546, 6.29], [8.492, 1.073, 5.517], [8.112, 6.574, 9.181], [8.617, 0.373, 9.82], [10.278, 6.801, 10.757], [3.309, 4.565, 8.534], [6.03, 0.002, 5.416], [0.724, 1.404, 5.44], [4.079, 3.968, 10.974], [3.609, 2.665, 20.893], [5.359, 3.782, 21.174], [0.112, 5.192, 20.692], [5.352, 5.152, 22.643], [9.197, 6.399, 18.192], [7.041, 0.172, 18.507], [7.254, 5.364, 18.517], [7.112, 1.199, 22.284], [7.11, 10.442, 20.702], [8.898, 1.28, 18.642], [1.858, 10.402, 22.656], [5.271, 9.688, 13.752], [7.106, 7.916, 20.885], [5.527, 9.134, 19.038], [1.971, 9.22, 19.133], [1.852, 7.403, 15.45], [2.183, 7.933, 17.357], [3.362, 0.26, 18.604], [0.175, 5.053, 18.591], [8.207, 0.541, 15.096], [3.597, 5.192, 20.692], [8.645, 2.806, 17.261], [8.862, 3.78, 21.177], [8.856, 5.155, 22.644], [1.609, 1.041, 18.038], [5.404, 4.439, 19.034], [8.864, 10.403, 22.654], [5.359, 10.403, 22.657], [5.356, 9.033, 21.184], [3.514, 4.927, 18.4], [3.606, 10.441, 20.7], [3.601, 9.426, 17.15], [0.111, 2.665, 20.895], [3.602, 6.444, 22.278], [1.86, 3.783, 21.181], [10.476, 10.372, 18.403], [0.111, 10.443, 20.696], [0.105, 7.917, 20.888], [5.363, 2.345, 22.703], [1.852, 7.596, 22.707], [8.826, 4.014, 19.091], [1.746, 6.219, 18.267], [3.612, 3.794, 16.797], [3.61, 1.196, 22.284], [7.285, 4.208, 16.968], [6.921, 6.968, 17.368], [4.057, 6.775, 17.609], [1.862, 2.345, 22.711], [5.357, 7.593, 22.706], [0.281, 8.494, 17.54], [9.692, 7.384, 15.258], [7.104, 6.446, 22.273], [0.003, 3.818, 17.035], [7.102, 5.191, 20.688], [5.382, 8.259, 17.19], [8.857, 9.033, 21.18], [0.111, 1.194, 22.284], [9.023, 2.316, 15.386], [4.934, 8.241, 15.152], [8.831, 8.107, 17.011], [7.113, 2.666, 20.89], [8.852, 7.595, 22.704], [7.055, 9.441, 16.797], [1.878, 3.894, 19.14], [1.855, 9.033, 21.181], [3.605, 7.916, 20.893], [5.172, 1.146, 18.625], [6.46, 0.674, 14.226], [1.856, 5.153, 22.654], [8.86, 2.346, 22.71], [8.693, 9.192, 19.0], [0.105, 6.447, 22.277], [1.052, 2.657, 15.699], [9.436, 10.198, 16.562], [4.325, 6.504, 14.311], [9.345, 0.396, 13.484], [8.476, 4.936, 14.058], [7.049, 1.506, 16.855], [5.221, 2.552, 16.588], [0.676, 9.039, 13.768]]}, "structure_after_r2SCAN": {"cell_angstrom": [10.5, 10.5, 28.0], "elements": "O Si O O O Si Si Si Si O O Si O O O O Si O O O O O O Si O Si O O O O O Si O O O O Si O O Si O O Si O Si Si O O O Si Si Si Si O Si Si O Si O O O Si Si O O O O O O O O O O Hf O O O Hf Hf Hf O O O Hf O O O O Hf Hf Hf Hf O Hf Hf O O O O O Hf Hf O O O Hf Hf Hf O O O O O O O Hf O O O O O O O Hf O O Hf Hf Hf O O Hf O O O O Hf O O O O O O Hf Hg O Hg O Hg O Hg O", "tags": "10011101111111000001100011010111011110101011100001010001110100000111000122221112212121111111212211222121222122221112111221121212211122112211221211111111", "positions_angstrom": [[4.162, 0.59, 14.74], [4.524, 10.298, 5.952], [1.972, 4.996, 6.498], [3.177, 10.307, 10.023], [2.224, 5.662, 10.714], [4.252, 3.646, 12.53], [3.104, 3.962, 7.069], [10.276, 9.837, 12.62], [5.386, 7.756, 10.756], [1.568, 1.302, 14.42], [9.202, 8.85, 11.873], [2.338, 9.777, 11.32], [3.414, 2.331, 12.865], [7.193, 4.571, 10.848], [4.598, 0.019, 7.59], [3.506, 0.895, 5.289], [0.924, 6.164, 6.964], [7.426, 4.479, 6.346], [9.435, 8.549, 8.662], [2.054, 8.184, 11.231], [6.948, 7.545, 11.207], [1.912, 10.171, 6.894], [0.801, 6.593, 8.533], [9.848, 1.529, 6.297], [0.85, 10.408, 11.525], [7.622, 8.703, 12.13], [3.828, 8.836, 5.728], [6.316, 1.922, 10.354], [4.62, 3.964, 6.402], [3.743, 4.776, 13.538], [4.739, 6.376, 10.126], [9.73, 7.052, 9.218], [3.237, 8.404, 8.247], [5.858, 3.345, 12.699], [7.126, 8.628, 13.646], [0.969, 6.434, 12.944], [2.989, 1.067, 13.763], [7.57, 10.186, 7.546], [8.131, 2.173, 11.823], [2.565, 8.672, 6.773], [6.9, 10.132, 11.614], [9.697, 3.078, 6.703], [6.823, 3.1, 11.426], [4.692, 8.347, 12.08], [1.266, 6.772, 11.367], [2.15, 1.126, 6.172], [9.974, 0.565, 7.61], [9.91, 5.659, 6.58], [6.497, 2.114, 6.933], [3.603, 5.174, 10.013], [7.138, 0.727, 6.362], [7.544, 0.933, 10.875], [8.919, 4.444, 7.051], [8.658, 4.427, 8.67], [4.135, 9.626, 8.875], [7.363, 5.068, 9.324], [5.385, 8.894, 9.577], [0.589, 7.379, 14.223], [6.092, 4.233, 8.548], [3.145, 10.291, 12.673], [2.488, 2.455, 7.068], [8.942, 10.105, 8.428], [6.124, 3.7, 7.004], [1.508, 7.546, 6.29], [8.492, 1.073, 5.517], [8.097, 6.57, 9.161], [8.624, 0.365, 9.829], [10.269, 6.788, 10.721], [3.309, 4.565, 8.534], [6.03, 0.002, 5.416], [0.724, 1.404, 5.44], [4.122, 3.962, 10.946], [3.451, 2.732, 20.669], [5.201, 3.848, 20.95], [-0.045, 5.259, 20.468], [5.195, 5.219, 22.419], [9.048, 6.519, 17.927], [6.861, 0.321, 18.296], [7.088, 5.461, 18.321], [6.954, 1.266, 22.06], [6.952, 10.509, 20.478], [8.78, 1.374, 18.504], [1.7, 10.469, 22.432], [5.285, 9.746, 13.578], [6.949, 7.983, 20.66], [5.286, 9.273, 18.826], [1.737, 9.311, 18.879], [1.752, 7.235, 15.327], [1.998, 8.011, 17.155], [3.273, 0.312, 18.413], [0.051, 5.216, 18.429], [8.248, 0.931, 14.806], [3.44, 5.259, 20.468], [8.602, 2.92, 17.176], [8.705, 3.847, 20.953], [8.698, 5.222, 22.42], [1.511, 1.153, 17.866], [5.264, 4.525, 18.777], [8.707, 10.47, 22.43], [5.202, 10.47, 22.433], [5.199, 9.1, 20.96], [3.368, 5.05, 18.245], [3.448, 10.508, 20.476], [3.404, 9.494, 16.929], [-0.046, 2.732, 20.671], [3.445, 6.51, 22.054], [1.702, 3.85, 20.956], [10.378, 10.477, 18.194], [-0.047, 10.51, 20.472], [-0.052, 7.984, 20.664], [5.205, 2.412, 22.479], [1.694, 7.663, 22.483], [8.692, 4.124, 18.863], [1.603, 6.414, 18.246], [3.421, 3.825, 16.655], [3.453, 1.263, 22.06], [7.264, 4.334, 16.755], [6.748, 7.089, 17.23], [3.881, 6.844, 17.363], [1.704, 2.412, 22.487], [5.2, 7.66, 22.482], [0.09, 8.652, 17.111], [9.618, 6.922, 14.874], [6.947, 6.513, 22.049], [-0.08, 3.947, 16.864], [6.944, 5.258, 20.464], [5.184, 8.358, 16.992], [8.7, 9.1, 20.956], [-0.046, 1.261, 22.06], [8.894, 2.853, 15.058], [4.805, 8.319, 14.957], [8.577, 8.296, 16.952], [6.956, 2.733, 20.666], [8.695, 7.662, 22.48], [6.855, 9.548, 16.682], [1.719, 4.002, 18.896], [1.698, 9.1, 20.957], [3.447, 7.983, 20.669], [5.022, 1.264, 18.323], [6.567, 0.703, 13.993], [1.698, 5.22, 22.43], [8.703, 2.413, 22.486], [8.561, 9.253, 18.728], [-0.052, 6.514, 22.053], [1.468, 2.765, 15.889], [9.238, 10.487, 16.343], [4.266, 6.564, 14.142], [9.456, 0.458, 13.352], [9.17, 4.897, 14.748], [7.015, 1.69, 16.626], [5.143, 2.705, 16.3], [0.529, 8.908, 13.721]]}, "run_times": ["melt and quench of 2 cells with the learned potential PET-MAD, 64 runs (152 atoms): 1,968 to 5,319 s each on 4 vCPUs (AMD EPYC, Intel Xeon).", "r²SCAN relaxation, 122 runs (152 atoms): 125 to 1,780 s each on 16 vCPUs (AMD EPYC, Intel Xeon).", "HSE06 single point, 4 runs (152 atoms): 335 to 426 s each on 16 vCPUs (AMD EPYC)."]}